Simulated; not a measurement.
{"formula": "NpHS", "space_group": "P-6m2", "property": "a calculation that gave no result", "of": {"calculation": "small strains"}, "method": {"name": "small strains, for the crystal as relaxed in r²SCAN", "program": "The DFT code for the ground state"}, "notes": ["The remaining notes are on the crystal's structure and ground state.", "A partly filled 5f shell has several states in r²SCAN, and a calculation can end in one that is up to 0.1 eV per atom above the lowest, with another gap and another ranking of the magnetic orders.", "The ground state's moments on neptunium are the spins alone, without the orbital moments that spin–orbit coupling brings. The real moments on neptunium, and their order, may be quite different, or they may vanish.", "r²SCAN puts the filled 5f levels of neptunium too high and the empty ones too low, so the real gap may be much wider than r²SCAN's.", "With spin–orbit coupling a gap in r²SCAN is usually too narrow, so it needn't be nearer the real one than the gap without.", "r²SCAN can choose the wrong magnetic order, or give one to a crystal that really has none."], "caution": "The crystal's structure or ground state is in some doubt; see the notes after the results.", "structure": {"cell": {"a": 3.871, "c": 3.837}, "sites": [["Np", "1a", 0, 0, 0], ["H", "1c", "1/3", "2/3", 0], ["S", "1f", "2/3", "1/3", 0.5]], "relaxed_in": "r²SCAN", "starting_structure": "a calculated one, made by putting other elements into a structure from the Materials Project or the Crystallography Open Database and relaxing it with the learned potential PET-OMat"}, "ground_state": {"method": "r²SCAN", "program": "dft", "energy_above_hull_meV_per_atom": 0, "magnetic_order": "antiferromagnetic", "kind_of_order_is_decided_in_this_method": false}, "notes_on_the_results": {"notes": ["A strained cell's electrons did not reach self-consistency.", "The remaining notes are on the crystal's structure and ground state.", "In its magnetic order, a distortion strains the crystal by up to 0.2% and shifts atoms by up to 0.03 Å, which is averaged out in the structure that is given.", "Its orders lie further apart than couplings of spins could put them, mostly by their fillings of the 5f orbitals, so the order is in doubt."]}, "run_times": {"this_calculation": ["r²SCAN relaxation in a fixed cell for the elastic constants, with its SCF unconverged, 7 runs (12 atoms, 1,620 k-points, spin-polarised): from 14 min to 35 min on 16 vCPUs (Intel Xeon), summing to 2.8 h.", "r²SCAN relaxation in a fixed cell for the elastic constants (12 atoms, 1,620 k-points, spin-polarised, 7 steps): 30 min on 16 vCPUs (AMD EPYC).", "Together these used 52 vCPU-hours."]}}